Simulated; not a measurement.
{"material": "amorphous Hf₀.₇Y₀.₃O₁.₈₅ on 4H-SiC", "family": "amorphous insulators on GaN and silicon carbide", "design": {"channel": "4H-SiC", "host": "Hf", "guest": "Y", "share": 0.3, "nitrogen": 0}, "what": "one cell of amorphous Hf₀.₇Y₀.₃O₁.₈₅", "formula": "Hf24Y10O63", "method": "Quenched from the melt with the learned potential PET-MAD, which also gave the vibrations, and relaxed with its cell in r²SCAN (our DFT code). The gap with vibrations is from one snapshot, so its difference from the gap at rest is noisy. A gap is at Γ. It passes over one filled level for every 20 anions, and up to as many empty ones that are spread over fewer than ten atoms. The optical permittivity is from r²SCAN in VASP.", "check_against_measurements": {"summary": "Barriers for holes were compared with 18 photoemission values from three groups, mostly of simple oxides on GaN. A change of insulator within one group's values was 0.63 eV off, against 1.03 eV for predicting no change, but among the metal oxides alone it was hardly better than predicting no change. Barriers for electrons failed the same check (1.6 eV off, no better than no change), and oxynitrides, the interface's own dipole and the other properties are unchecked.", "properties": {"barrier for holes": {"bar": "missed, with an error in a change of 0.63 eV, where 0.5 was allowed and predicting no change gives 1.03", "least_change_taken_as_resolved": "0.65 eV"}}, "failed": {"barrier for electrons": "an error in a change of 1.63 eV, against a bar of 0.50 and 1.60 for predicting no change"}}, "known_limit": "Against 12 measured cases on GaN and SiC, ten of this method's conduction edges were within about 0.8 eV, as often high as low. MgO's was about 3 eV too low, and that of an oxide of Al and Ti 1.5 eV too high. So a change in the barrier for electrons between insulators was no better than predicting none.", "caveats": ["By our own rule, a cell is partly crystallised if its cations' strongest Bragg peak is over half a perfect crystal's. Glassy ones have 0.15 to 0.4 of it, and some lie between.", "The hybrid's gaps of these glasses can miss those of real films by about 2 eV either way. Silica's is 9.9 eV against a measured 8.9 (Afanas'ev and Stesmans, 2000), and MgO's barriers on GaN are 2.3 eV for holes and 0.1 for electrons, against a measured 1.2 and 2.8 (Supardan and colleagues, 2019)."], "quench_ps": 14.1, "partly_crystallised": false, "density_g_cm3": 7.402, "optical_permittivity_zz": 3.777, "gap_ev": {"r2scan": 4.72, "hse06": 5.776, "dielectric_dependent_pbe0": 6.667, "dielectric_dependent_pbe0_with_vibrations": 6.242}, "cations": {"Hf": {"anions_around": 6.167, "median_bond_angstrom": 2.093}, "Y": {"anions_around": 6.7, "median_bond_angstrom": 2.33}}, "largest_force_left_ev_angstrom": 0.02, "structure_from_learned_potential": {"lattice_angstrom": [[11.177, 0.0, 0.0], [0.0, 11.177, 0.0], [0.0, 0.0, 11.177]], "sites_fractional": [["O", 0.5554, 0.5929, 0.0377], ["Y", 0.939, 0.5477, 0.1396], ["O", 0.8503, 0.9399, 0.4629], ["O", 0.0754, 0.418, 0.2357], ["Hf", 0.9369, 0.0945, 0.4924], ["Y", 0.6807, 0.0348, 0.2809], ["O", 0.5675, 0.0193, 0.8129], ["Hf", 0.4705, 0.1803, 0.0881], ["O", 0.8662, 0.6585, 0.5322], ["O", 0.604, 0.2121, 0.2117], ["Hf", 0.7046, 0.3644, 0.1771], ["O", 0.3377, 0.9574, 0.3881], ["O", 0.3737, 0.735, 0.3067], ["O", 0.6248, 0.5978, 0.5449], ["O", 0.0751, 0.2365, 0.0902], ["Hf", 0.9677, 0.2658, 0.2514], ["Hf", 0.2039, 0.8783, 0.4863], ["Hf", 0.4533, 0.3433, 0.3158], ["O", 0.2208, 0.9594, 0.1471], ["Hf", 0.3806, 0.0289, 0.7969], ["O", 0.6314, 0.3901, 0.363], ["O", 0.8591, 0.6974, 0.0473], ["O", 0.8268, 0.9186, 0.2124], ["Hf", 0.4588, 0.4473, 0.963], ["O", 0.1556, 0.6474, 0.7644], ["O", 0.7983, 0.4293, 0.5473], ["O", 0.8365, 0.2067, 0.3776], ["O", 0.8249, 0.5971, 0.7676], ["O", 0.9561, 0.7877, 0.824], ["Y", 0.7145, 0.7641, 0.1757], ["O", 0.6173, 0.6238, 0.2944], ["O", 0.0864, 0.8355, 0.342], ["Hf", 0.1462, 0.132, 0.6624], ["O", 0.0304, 0.2792, 0.799], ["O", 0.0686, 0.4626, 0.9907], ["O", 0.3765, 0.084, 0.9676], ["O", 0.0212, 0.487, 0.6699], ["O", 0.4968, 0.0215, 0.1684], ["O", 0.3384, 0.2617, 0.1843], ["Y", 0.1813, 0.093, 0.009], ["Hf", 0.6752, 0.5069, 0.6989], ["Hf", 0.3188, 0.6713, 0.7178], ["Hf", 0.986, 0.6652, 0.6879], ["O", 0.6168, 0.6903, 0.7864], ["O", 0.3275, 0.7594, 0.5608], ["O", 0.5586, 0.275, 0.9628], ["Y", 0.9032, 0.2968, 0.9536], ["O", 0.7712, 0.8893, 0.7796], ["Hf", 0.7938, 0.7297, 0.8852], ["Y", 0.6473, 0.2102, 0.7927], ["O", 0.8569, 0.674, 0.3017], ["O", 0.0333, 0.2435, 0.5518], ["O", 0.5512, 0.8986, 0.5681], ["O", 0.7845, 0.3633, 0.7863], ["O", 0.4031, 0.2676, 0.4738], ["O", 0.522, 0.4132, 0.1492], ["O", 0.534, 0.4394, 0.7963], ["Hf", 0.932, 0.7892, 0.4279], ["Hf", 0.1945, 0.3909, 0.0999], ["O", 0.4178, 0.8379, 0.7992], ["O", 0.839, 0.4358, 0.2828], ["O", 0.7997, 0.4455, 0.0469], ["Hf", 0.4975, 0.7333, 0.9438], ["O", 0.0605, 0.7806, 0.5652], ["O", 0.3842, 0.6043, 0.8767], ["O", 0.3325, 0.5047, 0.6603], ["O", 0.8139, 0.1308, 0.8794], ["Hf", 0.4107, 0.343, 0.6401], ["Y", 0.4438, 0.0655, 0.5106], ["O", 0.2946, 0.0063, 0.6284], ["O", 0.2461, 0.2838, 0.685], ["O", 0.318, 0.5221, 0.1035], ["O", 0.5981, 0.3384, 0.6188], ["O", 0.6131, 0.1216, 0.4435], ["Y", 0.1667, 0.4329, 0.7993], ["O", 0.4146, 0.7728, 0.0925], ["Hf", 0.3743, 0.9, 0.2168], ["O", 0.0194, 0.1054, 0.3071], ["Y", 0.0169, 0.9506, 0.19], ["O", 0.9838, 0.0467, 0.6896], ["O", 0.2994, 0.3533, 0.9428], ["O", 0.3953, 0.4987, 0.3428], ["O", 0.111, 0.0295, 0.5084], ["Hf", 0.701, 0.2684, 0.4858], ["Hf", 0.7532, 0.5542, 0.4126], ["Y", 0.51, 0.7435, 0.4464], ["Hf", 0.9149, 0.9888, 0.8378], ["O", 0.8348, 0.2352, 0.1374], ["Hf", 0.9223, 0.3372, 0.6609], ["O", 0.5903, 0.8638, 0.3087], ["O", 0.1983, 0.063, 0.8221], ["O", 0.4532, 0.1723, 0.7041], ["O", 0.009, 0.9949, 0.9921], ["Hf", 0.4438, 0.6038, 0.2012], ["O", 0.8066, 0.1874, 0.61], ["Hf", 0.6036, 0.8695, 0.7302], ["O", 0.6558, 0.8127, 0.9848]]}, "structure_after_r2scan": {"lattice_angstrom": [[10.997, 0.029, -0.134], [0.029, 11.188, -0.162], [-0.134, -0.162, 11.273]], "sites_fractional": [["O", 0.557, 0.5931, 0.0422], ["Y", 0.9404, 0.548, 0.146], ["O", 0.8482, 0.939, 0.4574], ["O", 0.0773, 0.4151, 0.2367], ["Hf", 0.9352, 0.0947, 0.4872], ["Y", 0.6766, 0.0373, 0.2761], ["O", 0.5693, 0.0192, 0.8123], ["Hf", 0.4701, 0.1851, 0.0859], ["O", 0.8667, 0.66, 0.5322], ["O", 0.6009, 0.2169, 0.2156], ["Hf", 0.7023, 0.3663, 0.1758], ["O", 0.3407, 0.9558, 0.392], ["O", 0.3684, 0.736, 0.3062], ["O", 0.6232, 0.5999, 0.5464], ["O", 0.0729, 0.2355, 0.0867], ["Hf", 0.9677, 0.2629, 0.2491], ["Hf", 0.2069, 0.8769, 0.487], ["Hf", 0.4493, 0.3435, 0.3172], ["O", 0.2231, 0.9588, 0.1493], ["Hf", 0.3814, 0.0298, 0.7963], ["O", 0.6295, 0.3944, 0.3628], ["O", 0.8684, 0.7003, 0.0511], ["O", 0.8207, 0.9193, 0.207], ["Hf", 0.4618, 0.4465, 0.9624], ["O", 0.1593, 0.6487, 0.7659], ["O", 0.7984, 0.431, 0.5474], ["O", 0.8343, 0.2071, 0.3726], ["O", 0.8291, 0.5982, 0.7664], ["O", 0.9618, 0.7878, 0.823], ["Y", 0.7117, 0.7619, 0.1757], ["O", 0.6149, 0.6268, 0.2987], ["O", 0.0862, 0.832, 0.3427], ["Hf", 0.1438, 0.1304, 0.6646], ["O", 0.0322, 0.2809, 0.7984], ["O", 0.0652, 0.459, 0.9924], ["O", 0.3767, 0.086, 0.965], ["O", 0.0249, 0.4866, 0.6702], ["O", 0.4961, 0.0261, 0.1622], ["O", 0.3334, 0.2617, 0.1834], ["Y", 0.1806, 0.0875, 0.012], ["Hf", 0.6738, 0.508, 0.699], ["Hf", 0.3217, 0.6702, 0.7163], ["Hf", 0.9889, 0.6651, 0.6859], ["O", 0.6159, 0.6841, 0.7889], ["O", 0.3313, 0.757, 0.5623], ["O", 0.568, 0.276, 0.968], ["Y", 0.9052, 0.301, 0.9533], ["O", 0.7719, 0.8873, 0.7865], ["Hf", 0.8025, 0.7295, 0.8884], ["Y", 0.6479, 0.2141, 0.7917], ["O", 0.856, 0.674, 0.303], ["O", 0.0335, 0.2417, 0.5532], ["O", 0.5549, 0.8994, 0.5734], ["O", 0.7856, 0.3666, 0.7853], ["O", 0.4003, 0.2698, 0.4721], ["O", 0.5154, 0.4137, 0.149], ["O", 0.5344, 0.431, 0.7973], ["Hf", 0.9343, 0.7883, 0.43], ["Hf", 0.1949, 0.389, 0.102], ["O", 0.418, 0.8372, 0.8032], ["O", 0.839, 0.4367, 0.2841], ["O", 0.7972, 0.4491, 0.0502], ["Hf", 0.4971, 0.7309, 0.9471], ["O", 0.065, 0.7803, 0.5668], ["O", 0.3851, 0.6002, 0.8751], ["O", 0.3339, 0.5048, 0.6556], ["O", 0.8182, 0.1333, 0.8737], ["Hf", 0.4089, 0.3426, 0.6395], ["Y", 0.447, 0.067, 0.5156], ["O", 0.2945, 0.0035, 0.6296], ["O", 0.2476, 0.2827, 0.6914], ["O", 0.3088, 0.5286, 0.1002], ["O", 0.5976, 0.3408, 0.6153], ["O", 0.6102, 0.1227, 0.4392], ["Y", 0.1686, 0.4349, 0.8049], ["O", 0.4176, 0.7727, 0.0953], ["Hf", 0.3815, 0.9011, 0.2207], ["O", 0.0185, 0.1021, 0.3016], ["Y", 0.0157, 0.9418, 0.1873], ["O", 0.9798, 0.0454, 0.6844], ["O", 0.3038, 0.35, 0.9472], ["O", 0.3891, 0.4994, 0.3387], ["O", 0.1098, 0.0281, 0.5065], ["Hf", 0.6992, 0.2707, 0.4821], ["Hf", 0.7513, 0.5547, 0.4146], ["Y", 0.508, 0.7461, 0.4466], ["Hf", 0.9186, 0.9895, 0.8341], ["O", 0.8321, 0.2373, 0.133], ["Hf", 0.9229, 0.3386, 0.6614], ["O", 0.5803, 0.8676, 0.3035], ["O", 0.1938, 0.0604, 0.8226], ["O", 0.4564, 0.1713, 0.702], ["O", 0.0079, 0.9908, 0.9928], ["Hf", 0.4386, 0.6037, 0.2012], ["O", 0.8061, 0.1899, 0.6042], ["Hf", 0.6021, 0.8649, 0.7348], ["O", 0.6582, 0.8098, 0.9844]]}, "run_times": ["r²SCAN and HSE06 on the channel's crystal in our DFT code (8 atoms): 8 s on 16 vCPUs (Intel Xeon).", "melt, quench and vibrations of the glass with PET-MAD, 6 runs (97 atoms): 1,533 to 2,542 s each on 4 vCPUs (AMD EPYC).", "r²SCAN relaxation of the glass in our DFT code, 6 runs (97 atoms): 140 to 791 s each on 16 vCPUs (AMD EPYC, Intel Xeon).", "levels of the glass in our DFT code, once with HSE06 and twice with dielectric-dependent PBE0, 6 runs (97 atoms): 467 to 721 s each on 16 vCPUs (AMD EPYC, Intel Xeon).", "melt and quench of the insulator on the channel with PET-MAD, 10 runs (274 atoms): 787 to 1,891 s each on 16 vCPUs (AMD EPYC, Intel Xeon).", "r²SCAN relaxation of the stack in our DFT code, 10 runs (370 atoms): 219 to 894 s each on 16 vCPUs (AMD EPYC, Intel Xeon)."]}